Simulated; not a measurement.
{"material": "amorphous Hf₆₄Si₂₄Ta₁₂ oxide", "family": "amorphous high-κ oxides", "design": {"base": "Hf", "second": "Ta", "second_percent": 12, "third": "Si", "third_percent": 24, "fourth": null, "fourth_percent": 0, "nitrogen": 0}, "nominal_atomic_percent": {"Hf": 20.92, "O": 67.32, "Si": 7.84, "Ta": 3.92}, "method": "One cell of this glass, which learned potentials quenched from the melt and DFT then relaxed. One cell's values scatter about the glass's. Springs kept the hot anions from pairing. So fast a quench leaves more disorder than a real glass has, and the composition may really crystallise or unmix. VASP then calculated the cells in r²SCAN+rVV10 at one k-point, without spin. A cell counts as relaxed if no force is over 0.15 eV/Å. A learned potential proposes how the ions follow a strain or a field, and directions in which it slides are pinned. That can leave one cell's modulus a fifth too high. The moduli are Voigt's averages, an upper bound. Neighbours are counted within 1.32 times the cation's usual distance to its three nearest anions, and their means are over the cations. The mean bond length averages each kind of bond's median. The formation energy is from the elements' crystals and molecules, whose runs had their own cutoff and k-meshes, with no correction. The electrons' responses are plain r²SCAN's. The spectrum is of independent electrons on a finer mesh, with the empty bands raised by HSE06's shift. Tauc's line is fitted where α is 30,000 to 200,000 per cm, and no gap is given where it ends well below the cells' lowest transitions. The index is at 633 nm, from ε∞ in a finite field, with that spectrum's dispersion.", "check_against_measurements": {"summary": "Against measurements on dense films and bulk glasses of oxides and oxynitrides, this method's mean error, and its root-mean-square error in a change, were: density 1% low and 5% (45 cases); Young's modulus 18% low and 21% (29 cases); index 1% high and 3% (34 cases); dielectric constant κ 3% low and 37% (76 cases); Tauc gap 13% low and 23% (31 cases, and 1 with no value). Over amorphous materials of all sorts, they were 1% high and 2% for 50 bond lengths, and 1% high and 13% for 53 coordination numbers. No formation energy or thermal conductivity was compared.", "properties": {"density": {"bar": "met", "least_change_taken_as_resolved": "12%"}, "Young's modulus": {"bar": "missed, with an error in a change of 21% (23% among films), against a bar of 11% and 64% for predicting no change", "least_change_taken_as_resolved": "26%"}, "refractive index": {"bar": "missed, with an error in a change of 4.1% among films, against a bar of 3.5% and 19% for predicting no change", "least_change_taken_as_resolved": "7%"}, "dielectric constant κ": {"bar": "missed, with an error in a change of 37% (45% among films), against a bar of 15% and 90% for predicting no change", "least_change_taken_as_resolved": "57%"}, "Tauc gap": {"bar": "missed, with an error in a change of 23%, against a bar of 9% and 39% for predicting no change", "least_change_taken_as_resolved": "26%"}, "mean bond length": {"bar": "missed, with an error in a change of 2.7% among films, against a bar of 2% and 22% for predicting no change", "least_change_taken_as_resolved": "4%"}, "mean coordination number": {"bar": "missed, with an error in a change of 13% (15% among films), against a bar of 10% and 69% for predicting no change", "least_change_taken_as_resolved": "17%"}}}, "atoms_in_the_cell": {"Hf": 21, "O": 68, "Si": 8, "Ta": 4}, "density_g_per_cm3": 7.569, "youngs_modulus_gpa": 133.271, "mean_coordination": 5.667, "mean_bond_length_angstrom": 2.007, "formation_energy_ev_per_atom": -3.441, "bulk_modulus_gpa": 109.724, "shear_modulus_gpa": 51.354, "failures": [], "structure_from_the_learned_potential": {"cubic_cell_side_angstrom": 10.847, "positions_angstrom": {"Hf": [[10.138, 2.537, 0.223], [9.758, 8.568, 7.567], [7.745, 1.491, 2.489], [2.348, 7.575, 7.45], [4.228, 4.368, 1.662], [5.818, 8.396, 8.327], [2.506, 9.19, 3.89], [1.044, 0.76, 2.479], [7.319, 6.2, 6.454], [6.181, 3.788, 8.232], [8.033, 0.727, 8.483], [6.561, 4.181, 4.208], [5.48, 7.874, 4.434], [7.597, 9.314, 2.658], [1.694, 2.655, 5.672], [9.983, 0.188, 5.233], [8.126, 6.704, 9.913], [4.722, 0.79, 4.05], [10.225, 3.846, 3.767], [0.233, 5.405, 8.291], [2.702, 5.79, 4.3]], "O": [[0.935, 0.779, 6.37], [3.367, 2.068, 5.053], [9.999, 1.433, 1.857], [8.473, 4.47, 5.49], [0.21, 4.328, 10.128], [6.71, 6.229, 4.433], [9.05, 7.1, 6.023], [6.088, 10.304, 8.319], [5.654, 7.546, 6.528], [4.641, 5.193, 8.507], [4.559, 6.196, 0.973], [2.968, 0.296, 3.061], [0.591, 10.365, 3.946], [3.825, 2.368, 1.279], [6.3, 4.289, 1.999], [8.165, 10.611, 1.012], [6.148, 7.948, 2.17], [3.052, 0.257, 7.738], [8.221, 5.213, 0.327], [9.971, 2.409, 5.523], [2.761, 4.566, 10.801], [3.789, 8.691, 8.777], [6.222, 1.765, 8.862], [3.161, 6.458, 6.124], [8.034, 2.68, 0.712], [8.36, 3.285, 3.321], [1.228, 7.426, 4.17], [0.554, 6.974, 0.918], [1.909, 8.591, 10.333], [7.875, 2.5, 7.269], [0.835, 9.468, 8.034], [6.157, 7.488, 10.197], [1.361, 1.664, 0.533], [5.998, 3.966, 10.342], [3.182, 2.407, 9.575], [7.748, 7.863, 8.051], [7.511, 5.35, 8.352], [4.376, 2.9, 7.553], [4.426, 9.66, 4.512], [8.621, 0.276, 3.809], [4.362, 8.829, 0.528], [10.338, 9.092, 5.699], [3.645, 7.47, 3.543], [2.341, 9.246, 6.054], [4.4, 4.681, 3.712], [6.135, 4.459, 6.237], [0.874, 2.263, 3.739], [3.312, 0.083, 10.52], [6.117, 2.265, 3.76], [10.599, 9.621, 0.511], [5.451, 0.773, 6.05], [9.462, 1.609, 9.505], [9.952, 4.041, 7.56], [1.19, 4.488, 4.885], [6.224, 0.078, 2.648], [9.95, 5.792, 3.678], [2.124, 6.013, 8.826], [9.951, 6.938, 9.097], [2.285, 5.083, 2.328], [8.89, 9.807, 9.346], [1.799, 3.833, 7.48], [8.45, 8.139, 0.5], [0.502, 7.008, 7.026], [7.065, 8.973, 4.488], [9.407, 8.452, 3.09], [8.926, 10.643, 6.961], [1.748, 9.22, 1.97], [10.743, 4.048, 1.741]], "Si": [[7.138, 4.05, 0.612], [2.965, 1.636, 0.113], [3.331, 9.335, 10.26], [9.034, 9.595, 0.096], [5.318, 7.564, 0.814], [1.746, 10.4, 7.062], [9.02, 3.323, 6.499], [0.942, 8.562, 0.776]], "Ta": [[4.795, 1.036, 7.691], [1.127, 5.182, 0.83], [10.182, 7.482, 4.428], [3.133, 4.198, 8.813]]}}, "structure_relaxed_by_dft": {"cubic_cell_side_angstrom": 10.827, "positions_angstrom": {"Hf": [[10.131, 2.532, 0.205], [9.727, 8.553, 7.547], [7.719, 1.494, 2.482], [2.354, 7.555, 7.434], [4.213, 4.349, 1.655], [5.81, 8.387, 8.309], [2.507, 9.177, 3.897], [1.047, 0.736, 2.457], [7.302, 6.187, 6.445], [6.184, 3.793, 8.218], [7.992, 0.721, 8.451], [6.555, 4.174, 4.206], [5.475, 7.858, 4.423], [7.603, 9.296, 2.65], [1.679, 2.639, 5.666], [9.95, 0.175, 5.214], [8.123, 6.706, 9.898], [4.724, 0.779, 4.065], [10.224, 3.805, 3.72], [0.237, 5.39, 8.245], [2.697, 5.775, 4.286]], "O": [[0.906, 0.775, 6.362], [3.361, 2.053, 5.071], [9.99, 1.466, 1.877], [8.435, 4.465, 5.487], [0.2, 4.322, 10.089], [6.703, 6.215, 4.43], [9.04, 7.072, 6.028], [6.062, 10.297, 8.328], [5.642, 7.544, 6.51], [4.654, 5.222, 8.502], [4.55, 6.173, 0.974], [2.971, 0.296, 3.07], [0.595, 10.354, 3.952], [3.822, 2.352, 1.277], [6.279, 4.264, 2.008], [8.142, 10.628, 1.005], [6.14, 7.931, 2.169], [3.018, 0.254, 7.743], [8.192, 5.23, 0.348], [9.932, 2.384, 5.471], [2.751, 4.526, 10.774], [3.78, 8.662, 8.761], [6.205, 1.784, 8.863], [3.174, 6.437, 6.11], [8.028, 2.688, 0.71], [8.338, 3.29, 3.311], [1.241, 7.412, 4.16], [0.53, 6.981, 0.93], [1.891, 8.577, 10.314], [7.863, 2.476, 7.244], [0.809, 9.441, 8.032], [6.152, 7.483, 10.183], [1.361, 1.662, 0.506], [5.974, 3.969, 10.332], [3.244, 2.378, 9.529], [7.725, 7.84, 8.043], [7.53, 5.332, 8.351], [4.37, 2.936, 7.523], [4.418, 9.639, 4.54], [8.606, 0.251, 3.769], [4.337, 8.803, 0.541], [10.324, 9.065, 5.685], [3.643, 7.461, 3.532], [2.317, 9.229, 6.047], [4.386, 4.669, 3.707], [6.122, 4.454, 6.241], [0.91, 2.25, 3.728], [3.312, 0.075, 10.501], [6.105, 2.254, 3.773], [10.573, 9.641, 0.505], [5.435, 0.777, 6.077], [9.427, 1.594, 9.483], [9.955, 4.002, 7.522], [1.193, 4.473, 4.868], [6.207, 0.067, 2.652], [9.947, 5.758, 3.683], [2.117, 6.004, 8.816], [9.939, 6.93, 9.068], [2.279, 5.092, 2.309], [8.852, 9.785, 9.319], [1.795, 3.838, 7.466], [8.432, 8.147, 0.516], [0.518, 6.98, 6.982], [7.072, 8.95, 4.481], [9.42, 8.431, 3.079], [8.89, 10.593, 6.936], [1.729, 9.239, 1.972], [10.741, 4.037, 1.717]], "Si": [[7.121, 4.052, 0.621], [2.97, 1.629, 0.094], [3.319, 9.31, 10.242], [9.005, 9.603, 0.091], [5.307, 7.546, 0.815], [1.716, 10.38, 7.065], [9.001, 3.306, 6.468], [0.922, 8.565, 0.78]], "Ta": [[4.756, 1.059, 7.715], [1.124, 5.19, 0.806], [10.175, 7.454, 4.428], [3.154, 4.202, 8.789]]}}, "run_times": ["melt and quench on the learned potential PET-MAD-S 1.6 (with VASP's single points, to correct its pressure), 6 runs (98 to 101 atoms): 4,607 to 9,638 s each on 4 vCPUs (AMD EPYC, Intel Xeon).", "r²SCAN+rVV10 relaxation in VASP, 6 runs (98 to 101 atoms): 383 to 902 s each on 16 vCPUs (AMD EPYC).", "r²SCAN response to a field in VASP, 4 runs (101 atoms): 1,234 to 3,467 s each on 16 vCPUs (AMD EPYC).", "r²SCAN+rVV10 force constants in VASP, 4 runs (101 atoms): 511 to 986 s each on 16 vCPUs (AMD EPYC, Intel Xeon).", "r²SCAN+rVV10 elastic constants in VASP, 5 runs (101 atoms): 902 to 1,671 s each on 16 vCPUs (AMD EPYC).", "HSE06 levels in VASP, 4 runs (101 atoms): 124 to 239 s each on 16 vCPUs (AMD EPYC, Intel Xeon).", "r²SCAN optical spectrum in VASP, 4 runs (101 atoms): 418 to 1,543 s each on 16 vCPUs (AMD EPYC, Intel Xeon).", "r²SCAN+rVV10 elastic constants in VASP, with no result: 1,369 s on 16 vCPUs (AMD EPYC)."]}